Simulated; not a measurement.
{"material": "rutile TiO₂, as a (111) film at −2% biaxial strain", "wanted": "its permittivity, soft modes and gap, as a capacitor's dielectric", "series": ["rutile TiO₂, as a (hkl) film at −2% biaxial strain: the film's plane changes", "rutile TiO₂, as a (111) film under biaxial strain: the strain changes"], "method": "Plane-wave PAW DFT in VASP 6.6.1 (a patched build, r10), at 0 K and without spin, in a neutral periodic cell, Ti₈O₁₆. It has a cutoff of 600 eV, mostly the GW potentials, a correction for Pulay stress, and 16 k-points, moved a quarter of a step off Γ. The learned potential PET-MAD searched for distortions from 33 shaken starts, and PBEsol relaxed its lowest minimum. As that was polar, PBEsol also relaxed three starts with rutile's vibration at (½, ½, ¼) in place of the polar shift, of which none ended clearly lower. Since a modulated form came close, r²SCAN+rVV10 and the LDA relaxed it too, and it ended no more than 0.2 meV per formula unit lower. Each functional relaxed the atoms and the lattice itself, and went on downhill wherever a vibration at Γ was unstable, alone or with a strain, whose stiffness was taken from the learned potential. So only distortions with this cell's period were tried. The film is a bulk cell with no surfaces, which can stretch and shear out of its plane. Its strain is counted from the stress-free cell's lattice in the same functional, made tetragonal at its own volume, and is positive in tension. Force constants are by central differences: along all 69 directions in PBEsol, and along the soft and polar ones (13 in r²SCAN+rVV10 and 13 in the LDA) in the others, with PBEsol's between the rest. Optical permittivities and Born charges are by perturbation theory, which VASP doesn't have for meta-GGAs. So each permittivity that is labelled r²SCAN+rVV10 has that functional's structure and forces, but PBEsol's optical part and Born charges on that structure. For fields of 1 MV/cm, the atoms are relaxed at fixed strain under the field's forces on their zero-field Born charges, with the symmetry that the field leaves. Gaps are on a finer mesh through Γ. A hybrid's is for the r²SCAN+rVV10 structure, as PBEsol's gap there plus the hybrid's change from it on a coarse mesh. The dielectric-dependent hybrid is PBE0 with its share of exact exchange set to 1 over PBEsol's mean optical permittivity there.", "definitions": "Permittivities are relative and at fixed strain, for one domain with classical ions at 0 K, and have no part from moving walls, hopping defects or carriers. a, b and c are the conventional axes of the ideal rutile structure, as this cell deforms them. Where it shears them, values along a, b and c are along the three perpendicular directions that lie nearest to them. A mean is a third of the trace. A numerical range is for every force constant being 0.1 eV/Å² stiffer or softer, and a permittivity is given as over a value where a direction that carries a dipole is too flat to resolve. The permittivity between two fields is the change in electric displacement over the change in field, each applied to the relaxed cell. An axis's soft mode is the lowest transverse vibration that gives at least a tenth of the ions' permittivity along it, or else the one that gives most. Where several give about a tenth, a slight change in the forces can change which that is. Even with no strain, a film's plane can split equal vibrations, and so their share. A negative frequency is an imaginary one. A polar distortion is one that allows a polarisation which the ions on their ideal sites wouldn't, and may be only a dopant's off-centring. Shifts are from the nearest ideal sites, less the anions' mean shift. Their polarisation has no part from the electrons, and includes that of the atoms that move around a dopant or vacancy, which isn't ferroelectricity. Space groups hold within 0.012 Å, and coordinations are Hoppe's effective ones. A cell's framework is the bonds of the cations on Ti's sites, up to 1.3 times each one's mean length. The cell counts as its phase while it keeps most of the ideal framework's bonds, gains few others, and keeps roughly its shape, so it may be tilted, distorted, or rebuilt around a dopant.", "known_errors": ["Against measurements, where the first method is judged by marks that were set beforehand. In these checks alone, a cell with any polar distortion counts as having a 1/ε of 0, since none of the measured crystals is ferroelectric.", "1/ε of rutile, anatase, SnO₂ and GeO₂ at room temperature, in r²SCAN+rVV10, PBEsol and the LDA: 7 values are off by a mean 27%, 31% and 21%, or with signs −23%, −31% and −19% (mark 20%). That misses.", "1/ε of rutile, titanates and BaZrO₃ under 50 K, in r²SCAN+rVV10, PBEsol and the LDA: 6 values are off by a mean 32%, 49% and 31%, or with signs −27%, −49% and −2.7% (mark 20%). That misses.", "1/ε between undoped oxides or their axes, in r²SCAN+rVV10, PBEsol and the LDA: 20 changes are off by 23%, 24% and 26% of their mean size (mark 50%); the sign is right in 20, 20 and 20 of 20 (mark 80%). That passes. Scored again afterwards, with each polar cell's own permittivity: 20 changes are off by 24%, 26% and 26% of their mean size; the sign is right in 20, 19 and 20 of 20.", "Anatase's soft mode under strain, with no measurement on strained rutile, in r²SCAN+rVV10, PBEsol and the LDA: 3 changes are off by 113%, 121% and 62% of their mean size (mark 50%); the sign is right in 3, 3 and 3 of 3 (mark 100%). That misses.", "SrTiO₃'s permittivity between ±1 MV/cm at room temperature, from a fit that is probably extrapolated, and which of two directions in rutile a field lowers more, in r²SCAN+rVV10, PBEsol and the LDA: 1 value is off by 39%, 54% and 17%, or with signs 39%, 54% and 17% (mark 30%); the sign is right in 1, 1 and 1 of 1 (mark 100%). That misses.", "Undoped oxides' soft modes at room temperature, in r²SCAN+rVV10, PBEsol and the LDA: 11 values are off by a mean 17%, 27% and 15%, or with signs −14%, −27% and −9% (mark 15%). That misses.", "Lattice constants from rutile to RuO₂, IrO₂ and SnO₂, in r²SCAN+rVV10, PBEsol and the LDA: 6 changes are off by 10%, 17% and 16% of their mean size (mark 20%); the sign is right in 6, 6 and 6 of 6 (mark 100%). That passes.", "Undoped oxides' lattice constants at room temperature, in r²SCAN+rVV10, PBEsol and the LDA: 12 values are off by a mean 0.2%, 0.3% and 1.2%, or with signs −0.2%, −0.3% and −1.2% (mark 0.5%). That passes.", "Undoped oxides' optical permittivity, which for the first method is PBEsol's on its structure, in r²SCAN+rVV10, PBEsol and the LDA: 7 values are off by a mean 15%, 16% and 15%, or with signs 15%, 16% and 15% (mark 10%). That misses.", "Undoped oxides' gaps, mostly optical ones, in HSE06, the dielectric-dependent hybrid, r²SCAN+rVV10, PBEsol and the LDA: 18 values are off by a mean 8%, 6%, 29%, 42% and 40%, or with signs −2.6%, 3.0%, −29%, −42% and −40% (mark 10%); 11 changes are off by 38%, 20%, 38%, 48% and 43% of their mean size (mark 50%); the sign is right in 10, 11, 10, 9 and 10 of 11 (mark 80%). That passes.", "Undoped rutile TiO₂ is much too soft here. Its permittivity in r²SCAN+rVV10 is about 270 along a and 440 along c, against a measured 90 and 167 at room temperature, and 115 and 251 at 4 K (Samara and Peercy). So it probably turns polar too readily with strain or dopants. In PBEsol even the stress-free crystal distorts, by its vibration at (½, ½, ¼), which the real one doesn't.", "A ferroelectric cell's permittivity is that of one frozen domain. So a dopant or strain that makes it more polar can lower it here, and yet raise it at room temperature, by bringing the Curie point nearer. No such permittivity has a check against measurements.", "A finer k-mesh moved a soft mode's force constant by up to 0.1 eV/Å² in rutile, anatase and SrTiO₃, which is about 3% of a permittivity of 100, and 30% of one of 1,000. Equivalent axes can differ by as much. Four cases were repeated whole on finer meshes, which moved their gaps by under 1%.", "In the first 63 repeats in Quantum ESPRESSO, with other potentials, PBEsol's 1/ε differed by a median 3%. Soft crystals differed more: KTaO₃'s permittivity was about 330 here and 2,500 there, and BaO's 109 and 75.", "The learned potential slightly favours polar forms. Of the first 135 cells that were searched again from another seed, two ended lower, by 1 and 4 meV per formula unit. "], "doubts": ["Some of these results are doubtful; see the notes after them."], "static_permittivity_normal_to_the_film": {"r²SCAN+rVV10": 650, "PBEsol": 650, "LDA": 439}, "static_permittivity_along_a_b_c": {"r²SCAN+rVV10": [292, 292, 359], "PBEsol": [289, 289, 423], "LDA": [216, 216, 269]}, "mean_static_permittivity": {"r²SCAN+rVV10": 314, "PBEsol": 333, "LDA": 234}, "principal_static_permittivities": {"r²SCAN+rVV10": [107, 175, 660], "PBEsol": [124, 220, 660], "LDA": [97.4, 157, 446]}, "optical_permittivity_along_a_b_c": {"PBEsol on the r²SCAN+rVV10 structure": [7.52, 7.52, 8.72], "PBEsol": [7.45, 7.45, 8.69], "LDA": [7.56, 7.56, 8.75]}, "normal to the film": {"static_permittivity's_numerical_range": {"r²SCAN+rVV10": [550, 810], "PBEsol": [550, 810], "LDA": [389, 510]}, "permittivity_between_fields_of_±1_MV_per_cm": {"r²SCAN+rVV10": 266, "PBEsol": 326, "LDA": 240}, "polarisation_gained_in_each_field_uC_per_cm2": {"r²SCAN+rVV10": [23.44, 23.44], "PBEsol": [18.5, 38.99], "LDA": [21.2, 21.2]}, "energy_stored_in_each_field_J_per_cm3": {"r²SCAN+rVV10": [8.6, 8.6], "PBEsol": [7.18, 7.43], "LDA": [8.36, 8.36]}}, "soft_mode_along_a_b_c_per_cm": {"r²SCAN+rVV10": [61, 61, 61], "PBEsol": [61, 61, 61], "LDA": [72, 72, 72]}, "its_share_of_the_ions'_permittivity": {"r²SCAN+rVV10": [0.59, 0.59, 0.58], "PBEsol": [0.5, 0.5, 0.54], "LDA": [0.47, 0.47, 0.47]}, "the_cell's_lowest_and_highest_optical_vibration_per_cm": {"PBEsol": [11, 830]}, "gap_eV": {"r²SCAN+rVV10": 2.22, "PBEsol": 1.87, "LDA": 1.84, "HSE06": 3.43, "dielectric-dependent hybrid": 3.01}, "dielectric-dependent_hybrid's_share_of_exact_exchange": 0.126, "space_group": {"r²SCAN+rVV10": "C2/m", "PBEsol": "Cm, with a polar distortion", "LDA": "C2/m"}, "a_b_c_A": {"r²SCAN+rVV10": [4.517, 4.517, 2.958], "PBEsol": [4.527, 4.527, 2.947], "LDA": [4.486, 4.486, 2.928]}, "angles_deg": {"r²SCAN+rVV10": [88.7, 88.7, 89.4], "PBEsol": [88.7, 88.7, 89.4], "LDA": [88.7, 88.7, 89.3]}, "volume_per_formula_unit_A3": {"r²SCAN+rVV10": 30.17, "PBEsol": 30.18, "LDA": 29.44}, "mean_polar_shift_of_Ti_along_a_b_c_A": {"r²SCAN+rVV10": [0.0, 0.0, 0.0], "PBEsol": [0.017, 0.017, 0.017], "LDA": [0.0, 0.0, 0.0]}, "polarisation_of_the_ions'_shifts_by_formal_charges_uC_per_cm2": {"r²SCAN+rVV10": 0.0, "PBEsol": 6.2, "LDA": 0.0}, "as_a_film": {"normal_along_a_b_c": [0.48, 0.48, 0.74], "mean_stress_in_the_plane_GPa": {"r²SCAN+rVV10": -9.7, "PBEsol": -8.9, "LDA": -9.6}, "energy_over_the_stress-free_cell_meV_per_formula_unit": {"r²SCAN+rVV10": 35.8, "PBEsol": 33.0, "LDA": 34.8}}, "what_explains_them_in_r²SCAN+rVV10": {"by_element": {"Ti": {"mean_bond_A": 1.939, "shortest_bond_A": 1.928, "coordination": 6.0, "largest_shift_A": 0.0, "mean_PBEsol_born_charge_along_a_b_c_e": [6.43, 6.43, 7.56]}, "O": {"largest_shift_A": 0.02, "mean_PBEsol_born_charge_along_a_b_c_e": [-3.22, -3.22, -3.78]}}, "framework's_bonds": {"ideal": 48, "lost": 0, "new": 0}, "valence_edge": {"over_the_mean_potential_at_the_oxygen_cores_eV": 122.84, "elements'_shares": {"O": 0.98}}, "conduction_edge": {"over_the_mean_potential_at_the_oxygen_cores_eV": 125.07, "elements'_shares": {"Ti": 0.96}}}, "changes": {"from": "rutile TiO₂, as a (111) film at 0% biaxial strain", "1000 over the static permittivity normal to the film": {"r²SCAN+rVV10": -1.3, "PBEsol": -0.2, "LDA": -1.4, "methods_agree_on_the_sign": "too close to tell"}, "1000 over the mean static permittivity": {"r²SCAN+rVV10": 0.1, "PBEsol": 0.9, "LDA": 0.2, "methods_agree_on_the_sign": "too close to tell"}, "the permittivity between fields of ±1 MV/cm normal to the film": {"r²SCAN+rVV10": 12.0, "PBEsol": -9.0, "LDA": 20.0, "methods_agree_on_the_sign": "no"}, "the gap, in eV": {"r²SCAN+rVV10": 0.01, "PBEsol": 0.0, "LDA": 0.0, "HSE06": 0.03, "dielectric-dependent hybrid": 0.01, "methods_agree_on_the_sign": "too close to tell"}}, "r²SCAN+rVV10_structure": {"cell_A": [[4.542, 4.542, 0.133], [4.492, -4.492, 0.0], [-4.566, -0.074, -5.982]], "fractional_positions": {"Ti": "0.3750 0.8750 0.7500; 0.1250 0.6250 0.2500; 0.8750 0.3750 0.7500; 0.2500 0.2500 0.5000; 0.6250 0.1250 0.2500; 0.0000 0.0000 0.0000; 0.7500 0.7500 0.5000; 0.5000 0.5000 0.0000", "O": "0.3750 0.1788 0.7500; 0.3750 0.5712 0.7500; 0.0518 0.7483 0.4966; 0.4482 0.7517 0.5034; 0.1250 0.3212 0.2500; 0.1250 0.9288 0.2500; 0.1982 0.5017 0.0034; 0.8750 0.0712 0.7500; 0.8750 0.6788 0.7500; 0.5518 0.2483 0.4966; 0.9482 0.2517 0.5034; 0.6250 0.4288 0.2500; 0.3018 0.9983 0.9966; 0.6982 0.0017 0.0034; 0.6250 0.8212 0.2500; 0.8018 0.4983 0.9966"}}, "notes_on_the_results": {"doubts": ["The cell has a polar distortion in PBEsol but not in r²SCAN+rVV10 and the LDA, so their static permittivities lie on opposite sides of a polar instability.", "In PBEsol a field of 1 MV/cm seems to switch the cell to another polarisation or form, which may even lie slightly lower, so the permittivity between the fields includes that jump, and may not be reversible.", "In PBEsol the cell is polar, so its permittivity may be a frozen ferroelectric's, and far from that at room temperature.", "In PBEsol a vibration is so flat that the space group, and the directions of any tilts or polarisation, aren't settled."]}, "run_times": ["a search with the learned potential PET-MAD, 2 runs (24 atoms): 54 to 63 s each on 16 vCPUs (AMD EPYC, Intel Xeon).", "PBEsol relaxation in VASP, 9 runs (24 atoms): 288 to 1,130 s each on 16 vCPUs (AMD EPYC, Intel Xeon).", "PBEsol forces on displaced atoms in VASP, 11 runs (24 atoms): 512 to 931 s each on 16 vCPUs (AMD EPYC, Intel Xeon).", "r²SCAN+rVV10 relaxation in VASP, 3 runs (24 atoms): 1,232 to 1,627 s each on 16 vCPUs (AMD EPYC).", "PBEsol permittivity and Born charges by perturbation theory in VASP, 3 runs (24 atoms): 779 to 1,226 s each on 16 vCPUs (AMD EPYC, Intel Xeon).", "r²SCAN+rVV10 forces on displaced atoms in VASP, 6 runs (24 atoms): 577 to 1,098 s each on 16 vCPUs (AMD EPYC, Intel Xeon).", "r²SCAN+rVV10 relaxation under constant forces in VASP, 2 runs (24 atoms): 883 to 1,319 s each on 16 vCPUs (AMD EPYC, Intel Xeon).", "r²SCAN+rVV10 levels on a fine mesh in VASP (24 atoms): 325 s on 16 vCPUs (Intel Xeon).", "PBEsol relaxation under constant forces in VASP, 2 runs (24 atoms): 424 to 730 s each on 16 vCPUs (AMD EPYC).", "PBEsol levels on a fine mesh in VASP, 3 runs (24 atoms): 218 to 295 s each on 16 vCPUs (AMD EPYC).", "LDA relaxation in VASP, 3 runs (24 atoms): 287 to 877 s each on 16 vCPUs (AMD EPYC, Intel Xeon).", "LDA forces on displaced atoms in VASP, 2 runs (24 atoms): 286 to 841 s each on 16 vCPUs (AMD EPYC, Intel Xeon).", "LDA permittivity and Born charges by perturbation theory in VASP (24 atoms): 897 s on 16 vCPUs (AMD EPYC).", "LDA relaxation under constant forces in VASP (24 atoms): 294 s on 16 vCPUs (Intel Xeon).", "LDA levels on a fine mesh in VASP (24 atoms): 235 s on 16 vCPUs (AMD EPYC).", "HSE06 single point in VASP, 2 runs (24 atoms): 667 to 729 s each on 32 vCPUs (AMD EPYC).", "dielectric-dependent hybrid single point in VASP (24 atoms): 562 s on 32 vCPUs (AMD EPYC)."]}